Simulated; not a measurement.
{"series": "Core levels of the products of the adsorption of Hacac on the bare nonpolar faces of hexagonal semiconductors", "what_changes": "the compound", "about": "These values are gathered from the members' own records, and the series may have further members that aren't given here. A pair of members is compared in the methods that have both. The methods disagree on it if two put it in opposite orders, each by more than any stated margin, and it's otherwise too close to tell if one is within that margin. Signs are counted likewise. A percentage is null where the mean size is within the margin. Agreement between methods doesn't show that they're right.", "quantities": [{"quantity": "O 1s binding energy from the clean face's vacuum level, in eV", "methods_and_checks": ["Plane-wave PAW DFT in VASP 6.6.1, as the difference of total energies with and without a core hole, corrected on a surface for the hole's periodic images. Each functional takes the same structure, which r²SCAN+rVV10 in our DFT code relaxed, mostly from a learned potential's proposal. Each element's binding energies are tied to one measured line, so the functionals' agreement on their size shows little, and it's their changes between members that test them. The runs have a frozen core, and on our test molecules r²SCAN's 2p shifts of Al, Si, P and S were on average 6 to 7% larger than all-electron PySCF's, by up to 0.6 eV, and some metals' were off by as large a share or more. A small shift whose initial- and final-state parts nearly cancel can be off by a larger one. A member with unlike atoms of an element gives the sort that its note names. Unless the quantity names an element, that atom can be of another element from one member to the next, as the one that binds comes first. Outside metals each face has its own zero, its vacuum level, so a change of binding energy between faces includes that of their potentials, and spectra wouldn't show it as it stands. Members can differ in their site and coverage, and their own records have the known errors."], "members": [{"member": "bare 4H-SiC(11-20)", "note": "1s of O in C5H7O2, bonded to C, and to Si of the surface", "r²SCAN": 536.77, "HSE06": 536.69, "PBEsol": 536.88}, {"member": "bare AlN(10-10)", "note": "1s of O in C5H7O2, bonded to C, and to Al of the surface; the mean of 1 at 535.36 and 1 at 535.92 in r²SCAN; its sort is unchecked against measurements", "r²SCAN": 535.64, "HSE06": 535.56, "PBEsol": 535.79}, {"member": "bare GaN(10-10)", "note": "1s of O in C5H7O2, bonded to C, and to Ga of the surface; its sort is unchecked against measurements", "r²SCAN": 536.69, "HSE06": 536.61, "PBEsol": 536.74}, {"member": "bare wurtzite ZnO(10-10)", "note": "1s of O in C5H7O2, bonded to C, and to Zn of the surface", "r²SCAN": 536.89, "HSE06": 536.84, "PBEsol": 536.92}], "agreement": {"margin": 0.1, "all methods": {"on_each_member's_sign": {"agree": 4, "disagree": 0}, "on_each_pair's_order": {"agree": 4, "disagree": 0, "too_close_to_tell": 2}}, "HSE06 against r²SCAN": {"on_each_member's_sign": {"agree": 4, "disagree": 0}, "on_each_pair's_order": {"agree": 5, "disagree": 0, "too_close_to_tell": 1}, "mean_difference": -0.0725, "mean_absolute_difference_as_percent_of_the_mean_size": 0.0, "mean_absolute_difference_in_changes_between_members_as_percent_of_their_mean_size": 2.3}, "PBEsol against r²SCAN": {"on_each_member's_sign": {"agree": 4, "disagree": 0}, "on_each_pair's_order": {"agree": 4, "disagree": 0, "too_close_to_tell": 2}, "mean_difference": 0.085, "mean_absolute_difference_as_percent_of_the_mean_size": 0.0, "mean_absolute_difference_in_changes_between_members_as_percent_of_their_mean_size": 11.0}}}, {"quantity": "shift from free Hacac's O bonded to C, in eV", "methods_and_checks": ["Plane-wave PAW DFT in VASP 6.6.1, as the difference of total energies with and without a core hole, corrected on a surface for the hole's periodic images. Each functional takes the same structure, which r²SCAN+rVV10 in our DFT code relaxed, mostly from a learned potential's proposal. Each element's binding energies are tied to one measured line, so the functionals' agreement on their size shows little, and it's their changes between members that test them. The runs have a frozen core, and on our test molecules r²SCAN's 2p shifts of Al, Si, P and S were on average 6 to 7% larger than all-electron PySCF's, by up to 0.6 eV, and some metals' were off by as large a share or more. A small shift whose initial- and final-state parts nearly cancel can be off by a larger one. A member with unlike atoms of an element gives the sort that its note names. Unless the quantity names an element, that atom can be of another element from one member to the next, as the one that binds comes first. Outside metals each face has its own zero, its vacuum level, so a change of binding energy between faces includes that of their potentials, and spectra wouldn't show it as it stands. Members can differ in their site and coverage, and their own records have the known errors."], "members": [{"member": "bare 4H-SiC(11-20)", "note": "1s of O in C5H7O2, bonded to C, and to Si of the surface; counted from free Hacac's O bonded to C", "HSE06": -0.5}, {"member": "bare AlN(10-10)", "note": "1s of O in C5H7O2, bonded to C, and to Al of the surface; the mean of 1 at -1.86 and 1 at -1.29 in r²SCAN; counted from free Hacac's O bonded to C; its sort is unchecked against measurements", "HSE06": -1.62, "PBEsol": -1.54}, {"member": "bare GaN(10-10)", "note": "1s of O in C5H7O2, bonded to C, and to Ga of the surface; counted from free Hacac's O bonded to C; its sort is unchecked against measurements", "r²SCAN": -0.52, "HSE06": -0.58, "PBEsol": -0.59}, {"member": "bare wurtzite ZnO(10-10)", "note": "1s of O in C5H7O2, bonded to C, and to Zn of the surface; counted from free Hacac's O bonded to C", "r²SCAN": -0.32, "HSE06": -0.34, "PBEsol": -0.41}]}, {"quantity": "C 1s binding energy from the clean face's vacuum level, in eV", "methods_and_checks": ["Plane-wave PAW DFT in VASP 6.6.1, as the difference of total energies with and without a core hole, corrected on a surface for the hole's periodic images. Each functional takes the same structure, which r²SCAN+rVV10 in our DFT code relaxed, mostly from a learned potential's proposal. Each element's binding energies are tied to one measured line, so the functionals' agreement on their size shows little, and it's their changes between members that test them. The runs have a frozen core, and on our test molecules r²SCAN's 2p shifts of Al, Si, P and S were on average 6 to 7% larger than all-electron PySCF's, by up to 0.6 eV, and some metals' were off by as large a share or more. A small shift whose initial- and final-state parts nearly cancel can be off by a larger one. A member with unlike atoms of an element gives the sort that its note names. Unless the quantity names an element, that atom can be of another element from one member to the next, as the one that binds comes first. Outside metals each face has its own zero, its vacuum level, so a change of binding energy between faces includes that of their potentials, and spectra wouldn't show it as it stands. Members can differ in their site and coverage, and their own records have the known errors."], "members": [{"member": "bare 4H-SiC(11-20)", "note": "1s of C in C5H7O2, bonded to H and 2 C, and to C of the surface", "r²SCAN": 289.75, "HSE06": 289.8, "PBEsol": 289.86}, {"member": "bare AlN(10-10)", "note": "1s of C in C5H7O2, bonded to O and 2 C, and to N of the surface; its sort is unchecked against measurements", "r²SCAN": 291.55, "HSE06": 291.63, "PBEsol": 291.64}, {"member": "bare GaN(10-10)", "note": "1s of C in C5H7O2, bonded to O and 2 C; its own record has a doubt; its sort is unchecked against measurements. Its energy was slow to settle, probably as electrons drifted into a level that the hole pulls down, so every functional's value may include some or all of that transfer. Its values, but for PBEsol's, are from a second start, which stops sooner, with less transfer of electrons, and where a transfer is real the first may be the better.", "HSE06": 292.09, "PBEsol": 291.83}, {"member": "bare wurtzite ZnO(10-10)", "note": "1s of C in C5H7O2, bonded to O and 2 C; its own record has a doubt. Its energy was slow to settle, probably as electrons drifted into a level that the hole pulls down, so every functional's value may include some or all of that transfer.", "HSE06": 292.29, "PBEsol": 291.89}]}, {"quantity": "shift from free Hacac's C bonded to H and 2 C, in eV", "methods_and_checks": ["Plane-wave PAW DFT in VASP 6.6.1, as the difference of total energies with and without a core hole, corrected on a surface for the hole's periodic images. Each functional takes the same structure, which r²SCAN+rVV10 in our DFT code relaxed, mostly from a learned potential's proposal. Each element's binding energies are tied to one measured line, so the functionals' agreement on their size shows little, and it's their changes between members that test them. The runs have a frozen core, and on our test molecules r²SCAN's 2p shifts of Al, Si, P and S were on average 6 to 7% larger than all-electron PySCF's, by up to 0.6 eV, and some metals' were off by as large a share or more. A small shift whose initial- and final-state parts nearly cancel can be off by a larger one. A member with unlike atoms of an element gives the sort that its note names. Unless the quantity names an element, that atom can be of another element from one member to the next, as the one that binds comes first. Outside metals each face has its own zero, its vacuum level, so a change of binding energy between faces includes that of their potentials, and spectra wouldn't show it as it stands. Members can differ in their site and coverage, and their own records have the known errors."], "members": [{"member": "bare 4H-SiC(11-20)", "note": "1s of C in C5H7O2, bonded to H and 2 C, and to C of the surface; counted from free Hacac's C bonded to H and 2 C", "r²SCAN": -0.39, "HSE06": -0.36, "PBEsol": -0.38}, {"member": "bare AlN(10-10)", "note": "1s of C in C5H7O2, bonded to H and 2 C; counted from free Hacac's C bonded to H and 2 C; its sort is unchecked against measurements", "r²SCAN": -2.02, "HSE06": -2.01, "PBEsol": -1.96}, {"member": "bare GaN(10-10)", "note": "1s of C in C5H7O2, bonded to H and 2 C; counted from free Hacac's C bonded to H and 2 C; its sort is unchecked against measurements", "r²SCAN": -0.92, "HSE06": -0.94}, {"member": "bare wurtzite ZnO(10-10)", "note": "1s of C in C5H7O2, bonded to H and 2 C; counted from free Hacac's C bonded to H and 2 C", "r²SCAN": -0.73, "HSE06": -0.71, "PBEsol": -0.8}]}, {"quantity": "shift from free Hacac's C bonded to O and 2 C, in eV", "methods_and_checks": ["Plane-wave PAW DFT in VASP 6.6.1, as the difference of total energies with and without a core hole, corrected on a surface for the hole's periodic images. Each functional takes the same structure, which r²SCAN+rVV10 in our DFT code relaxed, mostly from a learned potential's proposal. Each element's binding energies are tied to one measured line, so the functionals' agreement on their size shows little, and it's their changes between members that test them. The runs have a frozen core, and on our test molecules r²SCAN's 2p shifts of Al, Si, P and S were on average 6 to 7% larger than all-electron PySCF's, by up to 0.6 eV, and some metals' were off by as large a share or more. A small shift whose initial- and final-state parts nearly cancel can be off by a larger one. A member with unlike atoms of an element gives the sort that its note names. Unless the quantity names an element, that atom can be of another element from one member to the next, as the one that binds comes first. Outside metals each face has its own zero, its vacuum level, so a change of binding energy between faces includes that of their potentials, and spectra wouldn't show it as it stands. Members can differ in their site and coverage, and their own records have the known errors."], "members": [{"member": "bare 4H-SiC(11-20)", "note": "1s of C in C5H7O2, bonded to O and 3 C; counted from free Hacac's C bonded to O and 2 C (the mean of 2 such atoms, at 292.87 eV in r²SCAN)", "r²SCAN": -1.75, "HSE06": -1.88, "PBEsol": -1.63}, {"member": "bare AlN(10-10)", "note": "1s of C in C5H7O2, bonded to O and 2 C, and to N of the surface; counted from free Hacac's C bonded to O and 2 C (the mean of 2 such atoms, at 292.87 eV in r²SCAN); its sort is unchecked against measurements", "r²SCAN": -1.31, "HSE06": -1.42, "PBEsol": -1.21}, {"member": "bare GaN(10-10)", "note": "1s of C in C5H7O2, bonded to O and 2 C; counted from free Hacac's C bonded to O and 2 C (the mean of 2 such atoms, at 292.87 eV in r²SCAN); its own record has a doubt; its sort is unchecked against measurements. Its energy was slow to settle, probably as electrons drifted into a level that the hole pulls down, so every functional's value may include some or all of that transfer. Its values, but for PBEsol's, are from a second start, which stops sooner, with less transfer of electrons, and where a transfer is real the first may be the better.", "PBEsol": -1.02}, {"member": "bare wurtzite ZnO(10-10)", "note": "1s of C in C5H7O2, bonded to O and 2 C; counted from free Hacac's C bonded to O and 2 C (the mean of 2 such atoms, at 292.87 eV in r²SCAN); its own record has a doubt. Its energy was slow to settle, probably as electrons drifted into a level that the hole pulls down, so every functional's value may include some or all of that transfer.", "HSE06": -0.75, "PBEsol": -0.96}]}, {"quantity": "shift from free Hacac's C bonded to 3 H and C, in eV", "methods_and_checks": ["Plane-wave PAW DFT in VASP 6.6.1, as the difference of total energies with and without a core hole, corrected on a surface for the hole's periodic images. Each functional takes the same structure, which r²SCAN+rVV10 in our DFT code relaxed, mostly from a learned potential's proposal. Each element's binding energies are tied to one measured line, so the functionals' agreement on their size shows little, and it's their changes between members that test them. The runs have a frozen core, and on our test molecules r²SCAN's 2p shifts of Al, Si, P and S were on average 6 to 7% larger than all-electron PySCF's, by up to 0.6 eV, and some metals' were off by as large a share or more. A small shift whose initial- and final-state parts nearly cancel can be off by a larger one. A member with unlike atoms of an element gives the sort that its note names. Unless the quantity names an element, that atom can be of another element from one member to the next, as the one that binds comes first. Outside metals each face has its own zero, its vacuum level, so a change of binding energy between faces includes that of their potentials, and spectra wouldn't show it as it stands. Members can differ in their site and coverage, and their own records have the known errors."], "members": [{"member": "bare 4H-SiC(11-20)", "note": "1s of C in C5H7O2, bonded to 3 H and C; counted from free Hacac's C bonded to 3 H and C (the mean of 2 such atoms, at 291.05 eV in r²SCAN, which lie from 290.88 to 291.21)", "r²SCAN": -1.11, "HSE06": -1.15, "PBEsol": -1.09}, {"member": "bare AlN(10-10)", "note": "1s of C in C5H7O2, bonded to 3 H and C; the mean of 1 at -2.36 and 1 at -1.51 in r²SCAN; counted from free Hacac's C bonded to 3 H and C (the mean of 2 such atoms, at 291.05 eV in r²SCAN, which lie from 290.88 to 291.21); its sort is unchecked against measurements", "r²SCAN": -1.94, "HSE06": -1.99, "PBEsol": -1.91}, {"member": "bare GaN(10-10)", "note": "1s of C in C5H7O2, bonded to 3 H and C; counted from free Hacac's C bonded to 3 H and C (the mean of 2 such atoms, at 291.05 eV in r²SCAN, which lie from 290.88 to 291.21); its sort is unchecked against measurements", "r²SCAN": -1.03, "HSE06": -1.04, "PBEsol": -1.07}, {"member": "bare wurtzite ZnO(10-10)", "note": "1s of C in C5H7O2, bonded to 3 H and C; counted from free Hacac's C bonded to 3 H and C (the mean of 2 such atoms, at 291.05 eV in r²SCAN, which lie from 290.88 to 291.21)", "r²SCAN": -0.78, "HSE06": -0.73, "PBEsol": -0.86}], "agreement": {"margin": 0.1, "all methods": {"on_each_member's_sign": {"agree": 4, "disagree": 0}, "on_each_pair's_order": {"agree": 5, "disagree": 0, "too_close_to_tell": 1}}, "HSE06 against r²SCAN": {"on_each_member's_sign": {"agree": 4, "disagree": 0}, "on_each_pair's_order": {"agree": 5, "disagree": 0, "too_close_to_tell": 1}, "mean_difference": -0.0125, "mean_absolute_difference_as_percent_of_the_mean_size": 3.1, "mean_absolute_difference_in_changes_between_members_as_percent_of_their_mean_size": 9.3}, "PBEsol against r²SCAN": {"on_each_member's_sign": {"agree": 4, "disagree": 0}, "on_each_pair's_order": {"agree": 5, "disagree": 0, "too_close_to_tell": 1}, "mean_difference": -0.0175, "mean_absolute_difference_as_percent_of_the_mean_size": 3.5, "mean_absolute_difference_in_changes_between_members_as_percent_of_their_mean_size": 11.0}}}, {"quantity": "shift from the substrate's own line, of a surface atom that the species has changed, in eV", "methods_and_checks": ["Plane-wave PAW DFT in VASP 6.6.1, as the difference of total energies with and without a core hole, corrected on a surface for the hole's periodic images. Each functional takes the same structure, which r²SCAN+rVV10 in our DFT code relaxed, mostly from a learned potential's proposal. Each element's binding energies are tied to one measured line, so the functionals' agreement on their size shows little, and it's their changes between members that test them. The runs have a frozen core, and on our test molecules r²SCAN's 2p shifts of Al, Si, P and S were on average 6 to 7% larger than all-electron PySCF's, by up to 0.6 eV, and some metals' were off by as large a share or more. A small shift whose initial- and final-state parts nearly cancel can be off by a larger one. A member with unlike atoms of an element gives the sort that its note names. Unless the quantity names an element, that atom can be of another element from one member to the next, as the one that binds comes first. Outside metals each face has its own zero, its vacuum level, so a change of binding energy between faces includes that of their potentials, and spectra wouldn't show it as it stands. Members can differ in their site and coverage, and their own records have the known errors."], "members": [{"member": "bare 4H-SiC(11-20)", "note": "2p3/2 of surface Si bonded to 3 C, and to O of the species", "r²SCAN": -0.09, "HSE06": -0.11, "PBEsol": -0.11}, {"member": "bare AlN(10-10)", "note": "2p3/2 of surface Al bonded to 3 N, and to O of the species; its sort is unchecked against measurements", "r²SCAN": 0.49, "HSE06": 0.51, "PBEsol": 0.46}, {"member": "bare GaN(10-10)", "note": "2p3/2 of surface Ga bonded to 3 N, and to O of the species; the mean of 1 at 0.16 and 1 at 0.69 in r²SCAN; its sort is unchecked against measurements", "r²SCAN": 0.43, "HSE06": 0.46, "PBEsol": 0.39}, {"member": "bare wurtzite ZnO(10-10)", "note": "2p3/2 of surface Zn bonded to 3 O, and to 2 O of the species", "r²SCAN": 0.37, "HSE06": 0.38, "PBEsol": 0.33}], "agreement": {"margin": 0.1, "all methods": {"on_each_member's_sign": {"agree": 3, "disagree": 0, "too_close_to_tell": 1}, "on_each_pair's_order": {"agree": 4, "disagree": 0, "too_close_to_tell": 2}}, "HSE06 against r²SCAN": {"on_each_member's_sign": {"agree": 3, "disagree": 0, "too_close_to_tell": 1}, "on_each_pair's_order": {"agree": 4, "disagree": 0, "too_close_to_tell": 2}, "mean_difference": 0.01, "mean_absolute_difference_as_percent_of_the_mean_size": 5.8, "mean_absolute_difference_in_changes_between_members_as_percent_of_their_mean_size": 8.9}, "PBEsol against r²SCAN": {"on_each_member's_sign": {"agree": 3, "disagree": 0, "too_close_to_tell": 1}, "on_each_pair's_order": {"agree": 4, "disagree": 0, "too_close_to_tell": 2}, "mean_difference": -0.0325, "mean_absolute_difference_as_percent_of_the_mean_size": 9.4, "mean_absolute_difference_in_changes_between_members_as_percent_of_their_mean_size": 3.9}}}]}